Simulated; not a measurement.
{"formula": "Sr6InCr(BO3)6", "space_group": "R-3", "property": "infrared spectrum", "method": {"name": "r²SCAN+U (U = 1 eV on Cr), from the harmonic vibrations at Γ and the Born charges, with those charges from Berry phases, and with the electronic permittivity in HSE06", "program": "dft", "known_error": "In our tests of r²SCAN on 200 measured infrared and Raman lines of 41 crystals, half of the frequencies were within 1.6% and nine in ten within 7%, soft ones worst, but no intensity was compared with a measurement; none of those tests was on a magnet."}, "notes": ["In our tests HSE06's electronic permittivity was 5% below the measured one in MnO, and 7 to 25% below PBEsol+U's in four oxides.", "By symmetry, the optical modes are 15Ag + 15Eg, seen in Raman spectra alone; and 16Au + 16Eu, seen in infrared spectra alone.", "Only a few kinds of bond are examined in naming a mode's motion, so it may also stretch others.", "The lines are at their harmonic, transverse frequencies. Stability away from Γ wasn't calculated. Intensities are areas, averaged over directions and for a mole of the formula as it's written. A relative one has the largest as 100, and is null where symmetry forbids the line. Brackets give the direction of the field that is absorbed. Only the main shares of the kinetic energy are given.", "The remaining notes are on the crystal's structure and ground state.", "In our tests on oxides, the gap in r²SCAN with a U missed measured ones by 0.5 eV on average, and was about as often too wide as too narrow.", "r²SCAN+U can choose the wrong magnetic order, or give one to a crystal that really has none."], "caution": "The crystal's structure or ground state is in some doubt; see the notes after the results.", "structure": {"cell": {"a": 12.094, "c": 9.091}, "sites": [["Sr", "18f", 0.0408, 0.472, 0.3052], ["In", "3a", 0, 0, 0], ["Cr", "3b", 0, 0, 0.5], ["B", "18f", 0.0563, 0.1894, 0.2378], ["O", "18f", 0.0092, 0.2639, 0.1877], ["O", "18f", 0.0286, 0.8737, 0.1463], ["O", "18f", 0.0454, 0.1576, 0.3855]], "relaxed_in": "r²SCAN+U (U = 1 eV on Cr)", "starting_structure": "a calculated one from the Materials Cloud three-dimensional crystals database, as copied in the data set Massive Atomic Diversity"}, "values": {"infrared_active_lines": 32, "strongest_line_cm-1": 1195, "its_intensity_km_per_mol": 7711, "total_intensity_km_per_mol": 24127, "highest_polar_longitudinal_frequency_cm-1": 1352, "lines": [{"frequency_cm-1": 101, "symmetry": "Ag", "relative_intensity": null, "raman_active": true, "kinetic_energy": "Sr 95%"}, {"frequency_cm-1": 105, "symmetry": "Au (∥ c)", "relative_intensity": 1, "raman_active": false, "kinetic_energy": "Sr 86%"}, {"frequency_cm-1": 107, "symmetry": "Eg", "relative_intensity": null, "raman_active": true, "kinetic_energy": "Sr 96%"}, {"frequency_cm-1": 109, "symmetry": "Eu (⊥ c)", "relative_intensity": 2, "raman_active": false, "kinetic_energy": "Sr 80%"}, {"frequency_cm-1": 120, "symmetry": "Ag", "relative_intensity": null, "raman_active": true, "kinetic_energy": "Sr 83%, O 16%"}, {"frequency_cm-1": 121, "symmetry": "Eu (⊥ c)", "relative_intensity": 0, "raman_active": false, "kinetic_energy": "Sr 62%, In 26%"}, {"frequency_cm-1": 128, "symmetry": "Au (∥ c)", "relative_intensity": 1, "raman_active": false, "kinetic_energy": "Sr 46%, In 31%, O 18%"}, {"frequency_cm-1": 137, "symmetry": "Eg", "relative_intensity": null, "raman_active": true, "kinetic_energy": "Sr 92%"}, {"frequency_cm-1": 153, "symmetry": "Ag", "relative_intensity": null, "raman_active": true, "kinetic_energy": "Sr 96%"}, {"frequency_cm-1": 157, "symmetry": "Eu (⊥ c)", "relative_intensity": 4, "raman_active": false, "kinetic_energy": "O 30%, Sr 29%, In 23%"}, {"frequency_cm-1": 159, "symmetry": "Ag", "relative_intensity": null, "raman_active": true, "kinetic_energy": "O 86%", "motion": "shifts BO₃ groups"}, {"frequency_cm-1": 162, "symmetry": "Au (∥ c)", "relative_intensity": 0, "raman_active": false, "kinetic_energy": "Sr 55%, O 27%"}, {"frequency_cm-1": 172, "symmetry": "Eg", "relative_intensity": null, "raman_active": true, "kinetic_energy": "Sr 90%"}, {"frequency_cm-1": 176, "symmetry": "Au (∥ c)", "relative_intensity": 3, "raman_active": false, "kinetic_energy": "O 48%, Sr 30%"}, {"frequency_cm-1": 192, "symmetry": "Eu (⊥ c)", "relative_intensity": 6, "raman_active": false, "kinetic_energy": "Sr 44%, O 40%"}, {"frequency_cm-1": 206, "symmetry": "Eg", "relative_intensity": null, "raman_active": true, "kinetic_energy": "O 84%", "motion": "shifts BO₃ groups"}, {"frequency_cm-1": 210, "symmetry": "Eu (⊥ c)", "relative_intensity": 20, "raman_active": false, "kinetic_energy": "O 63%, Sr 22%"}, {"frequency_cm-1": 212, "symmetry": "Ag", "relative_intensity": null, "raman_active": true, "kinetic_energy": "O 85%"}, {"frequency_cm-1": 218, "symmetry": "Eg", "relative_intensity": null, "raman_active": true, "kinetic_energy": "O 87%"}, {"frequency_cm-1": 225, "symmetry": "Au (∥ c)", "relative_intensity": 6, "raman_active": false, "kinetic_energy": "O 53%, Sr 22%"}, {"frequency_cm-1": 233, "symmetry": "Eu (⊥ c)", "relative_intensity": 1, "raman_active": false, "kinetic_energy": "O 80%", "motion": "shifts BO₃ groups"}, {"frequency_cm-1": 247, "symmetry": "Eg", "relative_intensity": null, "raman_active": true, "kinetic_energy": "O 88%", "motion": "turns BO₃ groups"}, {"frequency_cm-1": 248, "symmetry": "Au (∥ c)", "relative_intensity": 0, "raman_active": false, "kinetic_energy": "O 81%"}, {"frequency_cm-1": 248, "symmetry": "Ag", "relative_intensity": null, "raman_active": true, "kinetic_energy": "O 86%"}, {"frequency_cm-1": 257, "symmetry": "Eu (⊥ c)", "relative_intensity": 5, "raman_active": false, "kinetic_energy": "O 88%", "motion": "turns BO₃ groups"}, {"frequency_cm-1": 283, "symmetry": "Ag", "relative_intensity": null, "raman_active": true, "kinetic_energy": "O 83%", "motion": "shifts BO₃ groups"}, {"frequency_cm-1": 284, "symmetry": "Au (∥ c)", "relative_intensity": 3, "raman_active": false, "kinetic_energy": "O 78%"}, {"frequency_cm-1": 285, "symmetry": "Eg", "relative_intensity": null, "raman_active": true, "kinetic_energy": "O 87%", "motion": "shifts BO₃ groups"}, {"frequency_cm-1": 304, "symmetry": "Eu (⊥ c)", "relative_intensity": 1, "raman_active": false, "kinetic_energy": "O 80%", "motion": "shifts BO₃ groups"}, {"frequency_cm-1": 305, "symmetry": "Eg", "relative_intensity": null, "raman_active": true, "kinetic_energy": "O 84%", "motion": "shifts BO₃ groups"}, {"frequency_cm-1": 312, "symmetry": "Au (∥ c)", "relative_intensity": 1, "raman_active": false, "kinetic_energy": "O 82%", "motion": "turns BO₃ groups"}, {"frequency_cm-1": 324, "symmetry": "Eg", "relative_intensity": null, "raman_active": true, "kinetic_energy": "O 96%", "motion": "turns BO₃ groups"}, {"frequency_cm-1": 347, "symmetry": "Ag", "relative_intensity": null, "raman_active": true, "kinetic_energy": "O 88%"}, {"frequency_cm-1": 351, "symmetry": "Au (∥ c)", "relative_intensity": 15, "raman_active": false, "kinetic_energy": "Cr 52%, O 42%"}, {"frequency_cm-1": 358, "symmetry": "Eu (⊥ c)", "relative_intensity": 5, "raman_active": false, "kinetic_energy": "O 83%", "motion": "turns BO₃ groups"}, {"frequency_cm-1": 403, "symmetry": "Au (∥ c)", "relative_intensity": 2, "raman_active": false, "kinetic_energy": "O 85%", "motion": "turns BO₃ groups"}, {"frequency_cm-1": 407, "symmetry": "Eu (⊥ c)", "relative_intensity": 9, "raman_active": false, "kinetic_energy": "Cr 54%, O 41%", "motion": "stretches Cr–O"}, {"frequency_cm-1": 434, "symmetry": "Ag", "relative_intensity": null, "raman_active": true, "kinetic_energy": "O 89%", "motion": "turns BO₃ groups"}, {"frequency_cm-1": 576, "symmetry": "Eg", "relative_intensity": null, "raman_active": true, "kinetic_energy": "O 91%", "motion": "bends BO₃ groups"}, {"frequency_cm-1": 581, "symmetry": "Eu (⊥ c)", "relative_intensity": 2, "raman_active": false, "kinetic_energy": "O 90%", "motion": "bends BO₃ groups"}, {"frequency_cm-1": 585, "symmetry": "Au (∥ c)", "relative_intensity": 0, "raman_active": false, "kinetic_energy": "O 91%", "motion": "bends BO₃ groups"}, {"frequency_cm-1": 587, "symmetry": "Ag", "relative_intensity": null, "raman_active": true, "kinetic_energy": "O 92%", "motion": "bends BO₃ groups"}, {"frequency_cm-1": 609, "symmetry": "Au (∥ c)", "relative_intensity": 0, "raman_active": false, "kinetic_energy": "O 87%", "motion": "bends BO₃ groups"}, {"frequency_cm-1": 613, "symmetry": "Eg", "relative_intensity": null, "raman_active": true, "kinetic_energy": "O 90%", "motion": "bends BO₃ groups"}, {"frequency_cm-1": 615, "symmetry": "Ag", "relative_intensity": null, "raman_active": true, "kinetic_energy": "O 87%", "motion": "bends BO₃ groups"}, {"frequency_cm-1": 628, "symmetry": "Eu (⊥ c)", "relative_intensity": 2, "raman_active": false, "kinetic_energy": "O 88%", "motion": "bends BO₃ groups"}, {"frequency_cm-1": 746, "symmetry": "Eu (⊥ c)", "relative_intensity": 18, "raman_active": false, "kinetic_energy": "B 77%, O 22%", "motion": "bends BO₃ groups"}, {"frequency_cm-1": 753, "symmetry": "Au (∥ c)", "relative_intensity": 1, "raman_active": false, "kinetic_energy": "B 76%, O 24%", "motion": "bends BO₃ groups"}, {"frequency_cm-1": 760, "symmetry": "Eg", "relative_intensity": null, "raman_active": true, "kinetic_energy": "B 76%, O 24%", "motion": "bends BO₃ groups"}, {"frequency_cm-1": 765, "symmetry": "Ag", "relative_intensity": null, "raman_active": true, "kinetic_energy": "B 75%, O 25%", "motion": "bends BO₃ groups"}, {"frequency_cm-1": 928, "symmetry": "Au (∥ c)", "relative_intensity": 0, "raman_active": false, "kinetic_energy": "O 98%", "motion": "stretches B–O symmetrically"}, {"frequency_cm-1": 933, "symmetry": "Eg", "relative_intensity": null, "raman_active": true, "kinetic_energy": "O 99%", "motion": "stretches B–O symmetrically"}, {"frequency_cm-1": 935, "symmetry": "Eu (⊥ c)", "relative_intensity": 0, "raman_active": false, "kinetic_energy": "O 99%", "motion": "stretches B–O symmetrically"}, {"frequency_cm-1": 941, "symmetry": "Ag", "relative_intensity": null, "raman_active": true, "kinetic_energy": "O 99%", "motion": "stretches B–O symmetrically"}, {"frequency_cm-1": 1195, "symmetry": "Au (∥ c)", "relative_intensity": 100, "raman_active": false, "kinetic_energy": "B 77%, O 23%", "motion": "stretches B–O antisymmetrically"}, {"frequency_cm-1": 1200, "symmetry": "Eg", "relative_intensity": null, "raman_active": true, "kinetic_energy": "B 75%, O 25%", "motion": "stretches B–O antisymmetrically"}, {"frequency_cm-1": 1220, "symmetry": "Eu (⊥ c)", "relative_intensity": 21, "raman_active": false, "kinetic_energy": "B 74%, O 26%", "motion": "stretches B–O antisymmetrically"}, {"frequency_cm-1": 1287, "symmetry": "Eg", "relative_intensity": null, "raman_active": true, "kinetic_energy": "B 73%, O 27%", "motion": "stretches B–O antisymmetrically"}, {"frequency_cm-1": 1291, "symmetry": "Eu (⊥ c)", "relative_intensity": 78, "raman_active": false, "kinetic_energy": "B 73%, O 27%", "motion": "stretches B–O antisymmetrically"}, {"frequency_cm-1": 1293, "symmetry": "Ag", "relative_intensity": null, "raman_active": true, "kinetic_energy": "B 73%, O 27%", "motion": "stretches B–O antisymmetrically"}, {"frequency_cm-1": 1306, "symmetry": "Au (∥ c)", "relative_intensity": 4, "raman_active": false, "kinetic_energy": "B 73%, O 27%", "motion": "stretches B–O antisymmetrically"}, {"frequency_cm-1": 1319, "symmetry": "Ag", "relative_intensity": null, "raman_active": true, "kinetic_energy": "B 70%, O 30%", "motion": "stretches B–O antisymmetrically"}]}, "ground_state": {"method": "r²SCAN+U", "program": "dft", "energy_above_hull_meV_per_atom": 0, "magnetic_order": "ferromagnetic", "kind_of_order_is_decided_in_this_method": false}, "notes_on_the_results": {"notes": ["The Born charges, as means over directions and each element's atoms, are 2.52 for Sr, 3.26 for In, 3.12 for Cr, 2.11 for B and −1.90 for O. A line's dipole needn't follow from the mean Born charges, since their principal values run from 0.70 to 2.99 for B and from −3.01 to −1.26 for O.", "The remaining notes are on the crystal's structure and ground state.", "The magnetic order is undecided, since the lowest states are too close to rank with confidence. The spins lie 7.6 Å or more apart and hardly couple, so they would be paramagnetic at all but the lowest temperatures.", "The gap depends on the order: in r²SCAN+U and on the same k-points, another state, with opposed spins and no net moment, has a gap that is 0.09 eV wider."]}, "run_times": {"this_property": ["r²SCAN+U finite-difference Γ-point phonons with their ground state (32 atoms, 3×3×3 k-mesh, spin-polarised): 17 min on 16 vCPUs (AMD EPYC).", "r²SCAN+U single point with Berry-phase polarisation, 33 runs (32 atoms, 3×3×3 k-mesh, spin-polarised): 46 s to 2.1 min each on 16 vCPUs (AMD EPYC), summing to 53 min.", "HSE06 single point (32 atoms, 2×2×2 k-mesh, spin-polarised): 31 s on 16 vCPUs (AMD EPYC).", "HSE06 DFPT permittivity and Born charges with their ground state (32 atoms, 2×2×2 k-mesh, spin-polarised): 6.7 min on 32 vCPUs (AMD EPYC).", "Together these used 22 vCPU-hours."]}}